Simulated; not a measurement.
{"title": "On SnF₄(001), one Sn atom takes 3 NMe₂ in exchange for the surface's halide", "sort": "ligand exchange", "process": "A model of a step in thermal atomic layer etching. Materials and reagents are varied systematically, so this pair needn't be a known or workable etch.", "surface": "SnF₄(001). The reacting atom is one of the top Sn atoms, chosen for its low coordination. It starts with 6 F as neighbours, of which 2 F are terminal.", "notation": "Each energy is that of its equation's right side less the left, so it's negative where energy is released. What isn't in square brackets is a gas. NMe₂ is dimethylamide.", "series": [{"series": "On fluorides and fluorinated surfaces, a metal atom takes 3 NMe₂ in exchange for the surface's halide", "what_changes": "the surface", "here": "SnF₄(001)"}, {"series": "On SnF₄(001), one Sn atom takes 3 of an anionic ligand in exchange for the surface's halide", "what_changes": "the ligand", "here": "NMe₂"}, {"series": "On SnF₄(001), one Sn atom takes one NMe₂ after another", "what_changes": "their number", "here": 3}], "method": {"slab": "The slab was cut from the crystal, at r²SCAN+rVV10's lattice, as a stoichiometric and nonpolar one whose ending the learned potential PET-MAD chose. Both its sides were relaxed in r²SCAN+rVV10 before its lowest atoms were held. For this record DFT relaxed all but the 40 held atoms of the slab's 150 (Sn₃₀F₁₂₀), in a periodic cell of 12.84 by 12.84 Å at 90° (1.65 nm²) that is 30 Å high.", "dft": "Plane-wave PAW DFT in our DFT code, with a cutoff of 570 eV (around which the plane waves fade out), the Γ point alone, Gaussian smearing of 0.02 eV and a dipole correction. Each gas is one molecule in a box, at the same cutoff. Structures were converged on r²SCAN+rVV10's own forces, to 0.03 eV/Å unless a doubt says otherwise, by our optimiser, in which a learned potential only chooses the next point. Each energy is then a single point with a search for lower electronic states, magnetic ones included. The values in HSE06-D3(BJ), rev-vdW-DF2, RPBE and ωB97M-V are such single points on r²SCAN+rVV10's structures, and not those methods' own minima or saddles. RPBE has no dispersion term, so can put a state that dispersion binds, as it does a large adsorbed molecule, far too high.", "search": "Each changed surface was searched with the potential PET-MAD-S 1.6, learned from r²SCAN without spin, with D3(BJ) added, in 432 to 576 relaxations from random starts, short hot dynamics, ligands placed anew and hops of anions. Only forms in which every ligand is whole and bonded to the reacting atom, and no other metal atom has moved by over 1.6 Å, were counted. Those counts include a deeper search, from new starts and with more moves of anions, for the surface with 2 NMe₂ on its Sn atom and 2 F fewer, the surface with 3 NMe₂ on its Sn atom and 3 F fewer and the surface without its Sn atom and 4 F. The vacancy was also searched without the limit on moves, which gained 0.1 eV at most. Molecules' shapes and spins were searched with the learned potential OrbMol-v2. DFT relaxed the lowest one or few of each, and its own lowest is given. A lower form may exist.", "crystal": "The bulk crystal is SnF₄ in the space group I4/mmm, relaxed in r²SCAN+rVV10, with a 6×6×7 mesh of k-points."}, "known_errors": ["This sort missed our check against the temperatures at which chlorosilanes and TiCl₄ begin to etch fluoride powders, which tests only an order. Over 17 cases, the energy of an atom's whole removal from one flat face in r²SCAN+rVV10 put 28 of 38 like pairs (74%) in the measured order, where the mark was 75% and chance gives 50%. Those cases rest on seven slabs, and no other ligand or sort of surface was tested.", "A search with twice the effort and another seed led DFT to a form of one of the changed surfaces over 0.1 eV lower in 11 of 46 repeated cases (by up to 1.33 eV). Those repeats were made without any deeper search. On halides, slabs with 1.5 to 2.1 times the atoms changed 12 cases' energies by 0.076 eV on average (2.1% of their mean size), and by at most 0.22. VASP, on the same structures and where it found the same total moments, changed 26 cases' energies by 0.035 eV on average (1.3% of their mean size), and by at most 0.18. A finer k-mesh changed 24 cases' energies by 0.007 eV on average (0.2% of their mean size), and by at most 0.08.", "With two or more ligands on the atom, one search alone can miss a far lower form. ", "Molecules and crystals passed our check of the changes between like cases, against measured or tabulated enthalpies, which include the vibrations that these energies lack. r²SCAN+rVV10's mean errors, with their shares of the enthalpies' mean size, were 0.17 eV (5%) for 19 sublimations of halides, 0.10 eV (9%) for 13 gaseous dimers and adducts, 0.31 eV (33%) for 9 gas reactions that each exchange two to four F for Cl (half of it from InF₃ alone) and 0.33 eV (35%) for 4 reactions that form gaseous acetylacetonates. In the first two groups its values mostly lie above the enthalpies. On r²SCAN+rVV10's structures the four shares were 4, 8, 50 and 52% in HSE06-D3(BJ); 11, 10, 39 and 46% in rev-vdW-DF2; 43, 42, 41 and 53% in RPBE; 4, 5, 35 and 24% in ωB97M-V.", "Energies are electronic ones, extrapolated to no smearing, with no zero-point, thermal or entropy terms and no spin–orbit coupling. They hold for this slab and coverage, and the slab's size wasn't varied for this case.", "These are differences between minima. No barrier was calculated, nor any decomposition of the ligands, and each gas is the one written molecule, though some would condense or form larger ones."], "values": [{"quantity": "energy to take up the last ligand from its acid", "definition": "[the surface with 2 NMe₂ on its Sn atom and 2 F fewer] + HNMe₂ → [the surface with 3 NMe₂ on its Sn atom and 3 F fewer] + HF", "eV": {"r²SCAN+rVV10": 0.99, "HSE06-D3(BJ)": 0.95, "rev-vdW-DF2": 0.43, "RPBE": 0.46}, "agreement": "The 3 methods with dispersion agree on the sign, and span 0.56 eV, or 57% of r²SCAN+rVV10's value. RPBE, without dispersion, has the same sign as r²SCAN+rVV10."}, {"quantity": "energy for the atom to leave with its ligands", "definition": "[the surface with 3 NMe₂ on its Sn atom and 3 F fewer] → [the surface without its Sn atom and 4 F] + SnF(NMe₂)₃", "eV": {"r²SCAN+rVV10": 4.66, "HSE06-D3(BJ)": 3.99, "rev-vdW-DF2": 3.98, "RPBE": 1.33, "ωB97M-V": 4.33}, "agreement": "The 4 methods with dispersion agree on the sign, and span 0.68 eV, or 15% of r²SCAN+rVV10's value. RPBE, without dispersion, has the same sign as r²SCAN+rVV10."}, {"quantity": "energy for the atom to leave as its plain halide", "definition": "[the starting surface] → [the surface without its Sn atom and 4 F] + SnF₄", "eV": {"r²SCAN+rVV10": 4.56, "HSE06-D3(BJ)": 4.04, "rev-vdW-DF2": 3.28, "RPBE": 1.47, "ωB97M-V": 4.3}, "agreement": "The 4 methods with dispersion agree on the sign, and span 1.28 eV, or 28% of r²SCAN+rVV10's value. RPBE, without dispersion, has the same sign as r²SCAN+rVV10."}, {"quantity": "energy of the whole removal from this site", "definition": "[the starting surface] + 3 HNMe₂ → [the surface without its Sn atom and 4 F] + SnF(NMe₂)₃ + 3 HF", "eV": {"r²SCAN+rVV10": 6.14, "HSE06-D3(BJ)": 5.35, "rev-vdW-DF2": 4.65, "RPBE": 3.38, "ωB97M-V": 5.69}, "agreement": "The 4 methods with dispersion agree on the sign, and span 1.49 eV, or 24% of r²SCAN+rVV10's value. RPBE, without dispersion, has the same sign as r²SCAN+rVV10."}, {"quantity": "energy of the whole removal from the bulk crystal", "definition": "[one Sn atom's share of the bulk crystal] + 3 HNMe₂ → SnF(NMe₂)₃ + 3 HF", "eV": {"r²SCAN+rVV10": 3.7, "HSE06-D3(BJ)": 3.06, "rev-vdW-DF2": 2.84, "RPBE": 2.21, "ωB97M-V": 3.35}, "agreement": "The 4 methods with dispersion agree on the sign, and span 0.86 eV, or 23% of r²SCAN+rVV10's value. RPBE, without dispersion, has the same sign as r²SCAN+rVV10."}, {"quantity": "energy to take up the last ligand from another reagent", "definition": "[the surface with 2 NMe₂ on its Sn atom and 2 F fewer] + Ga(NMe₂)₃ → [the surface with 3 NMe₂ on its Sn atom and 3 F fewer] + GaF(NMe₂)₂", "eV": {"r²SCAN+rVV10": 0.26, "HSE06-D3(BJ)": 0.27, "rev-vdW-DF2": -0.26, "RPBE": -0.45}, "agreement": "The 3 methods with dispersion disagree on the sign, and span 0.53 eV, at least twice the size of r²SCAN+rVV10's value. RPBE, without dispersion, has the opposite sign to r²SCAN+rVV10."}, {"quantity": "energy of the whole removal from this site by that reagent", "definition": "[the starting surface] + 3 Ga(NMe₂)₃ → [the surface without its Sn atom and 4 F] + SnF(NMe₂)₃ + 3 GaF(NMe₂)₂", "eV": {"r²SCAN+rVV10": 3.93, "HSE06-D3(BJ)": 3.31, "rev-vdW-DF2": 2.57, "RPBE": 0.65, "ωB97M-V": 3.59}, "agreement": "The 4 methods with dispersion agree on the sign, and span 1.36 eV, or 35% of r²SCAN+rVV10's value. RPBE, without dispersion, has the same sign as r²SCAN+rVV10."}], "notes": ["In the search for the surface with 2 NMe₂ on its Sn atom and 2 F fewer, the learned potential met a form 1.83 eV below its own lowest, in which a ligand broke up or bonded to another atom than a metal's, and which DFT didn't calculate. That form was passed over, so the state may be metastable.", "In the search for the surface with 3 NMe₂ on its Sn atom and 3 F fewer, the learned potential met a form 1.93 eV below its own lowest, in which a ligand broke up or bonded to another atom than a metal's, and which DFT didn't calculate. That form was passed over, so the state may be metastable.", "With 3 NMe₂, the Sn atom has moved 2.1 Å from its site, and is already partly removed."], "states": {"about": "All of these are r²SCAN+rVV10's, unless a key names another method. An atom's number is its place in the cell, and a bonded neighbour is any atom within about 1.3 times the sum of the covalent radii. A slab's gap and edges are those of the whole thin slab at its k-points, surface states and underside included, so they aren't the material's own. Where a molecule has no bound empty level, its LUMO is a state of its box. The dipole is the whole cell's, and is positive where its positive end is on top. Numbers differ from state to state. Positions are those of the reacting atom, its ligands and their bonded neighbours, or of the atoms around a vacancy, with the vacuum along +z.", "each": [{"state": "the starting surface", "formula": "Sn₃₀F₁₂₀", "bonded_neighbours_Å": {"Sn13": "F79 1.87, F80 1.89, F78 2.03, F83 2.03, F117 2.03, F92 2.03"}, "bonds_that_tie_it_to_the_surface_Å": {"Sn13": [2.03, 2.03, 2.03, 2.03]}, "bader_charges_e": {"Sn13": 2.87}, "gap_eV": {"r²SCAN+rVV10": 4.47, "HSE06-D3(BJ)": 5.94}, "band_edges_from_the_vacuum_eV": {"r²SCAN+rVV10": {"highest_filled": -11.32, "lowest_empty": -6.85}, "HSE06-D3(BJ)": {"highest_filled": -12.55, "lowest_empty": -6.61}}, "dipole_e_Å": 0.0, "positions_Å": "Sn13 6.42 0.00 15.54; F78 7.06 1.93 15.56; F79 6.42 0.00 17.41; F80 6.42 0.00 13.65; F83 8.35 -0.64 15.56; F92 5.78 -1.93 15.56; F117 4.49 0.64 15.56"}, {"state": "the surface with 2 NMe₂ on its Sn atom and 2 F fewer", "formula": "Sn₃₀C₄H₁₂N₂F₁₁₈", "bonded_neighbours_Å": {"Sn13": "F79 1.91, F78 2.10, F91 2.10, F82 2.19, N158 2.03, N149 2.24"}, "bonds_that_tie_it_to_the_surface_Å": {"Sn13": [2.1, 2.1, 2.19]}, "ligands'_bonds_to_metal_atoms_Å": ["NMe₂: N149–Sn13 2.24, N149–Sn22 2.17", "NMe₂: N158–Sn13 2.03"], "rise_from_its_starting_place_Å": 0.48, "bader_charges_e": {"Sn13": 2.5, "N149": -1.21, "N158": -1.17, "sum over the ligands": -0.67}, "gap_eV": {"r²SCAN+rVV10": 0.77, "HSE06-D3(BJ)": 1.73}, "dipole_e_Å": 0.99}, {"state": "the surface with 3 NMe₂ on its Sn atom and 3 F fewer", "formula": "Sn₃₀C₆H₁₈N₃F₁₁₇", "other_starts_relaxed_by_dft_lie_higher_by_eV": [0.1, 0.2, 0.34, 0.43, 0.44, 0.44], "bonded_neighbours_Å": {"Sn13": "F91 2.02, F79 2.06, F78 2.08, N157 2.02, N148 2.38, N166 2.38"}, "bonds_that_tie_it_to_the_surface_Å": {"Sn13": [2.02, 2.06, 2.08]}, "ligands'_bonds_to_metal_atoms_Å": ["NMe₂: N148–Sn13 2.38, N148–Sn22 2.13", "NMe₂: N157–Sn13 2.02", "NMe₂: N166–Sn13 2.38, N166–Sn16 2.13"], "rise_from_its_starting_place_Å": 1.43, "bader_charges_e": {"Sn13": 2.38, "N148": -1.19, "N157": -1.17, "N166": -1.19, "sum over the ligands": -0.92}, "gap_eV": {"r²SCAN+rVV10": 1.53, "HSE06-D3(BJ)": 2.47}, "band_edges_from_the_vacuum_eV": {"r²SCAN+rVV10": {"highest_filled": -6.14, "lowest_empty": -4.61}, "HSE06-D3(BJ)": {"highest_filled": -6.81, "lowest_empty": -4.34}}, "dipole_e_Å": 2.06, "positions_Å": "Sn13 4.97 -0.68 16.97; Sn16 5.06 -3.71 15.55; Sn22 2.64 1.22 15.54; F78 5.82 -1.75 15.40; F79 4.65 0.62 15.41; F91 3.31 -1.52 16.17; N148 3.23 0.83 17.55; C149 3.79 2.07 18.14; C150 2.09 0.37 18.40; H151 4.11 1.86 19.16; H152 3.03 2.86 18.17; H153 4.65 2.41 17.57; H154 1.27 1.09 18.36; H155 2.43 0.31 19.43; H156 1.73 -0.60 18.08; N157 6.12 0.16 18.40; C158 7.57 0.28 18.32; C159 5.67 -0.17 19.75; H160 7.88 0.54 17.31; H161 8.11 -0.62 18.64; H162 7.86 1.10 18.98; H163 4.59 -0.35 19.78; H164 5.89 0.68 20.40; H165 6.17 -1.05 20.18; N166 5.16 -2.98 17.54; C167 4.16 -3.59 18.46; C168 6.53 -3.17 18.09; H169 3.15 -3.40 18.11; H170 4.29 -3.14 19.45; H171 4.33 -4.66 18.56; H172 7.27 -2.69 17.44; H173 6.78 -4.23 18.18; H174 6.57 -2.72 19.08"}, {"state": "HNMe₂", "formula": "C₂H₇N", "bonded_neighbours_Å": {"H1": "N2 1.01"}, "bader_charges_e": {"H1": 0.34, "N2": -1.03}}, {"state": "HF", "formula": "HF", "bonded_neighbours_Å": {"H1": "F2 0.92"}, "bader_charges_e": {"H1": 0.72, "F2": -0.72}}, {"state": "the surface without its Sn atom and 4 F", "formula": "Sn₂₉F₁₁₆", "other_starts_relaxed_by_dft_lie_higher_by_eV": [0.0, 0.07, 0.16], "bonded_neighbours_Å": {"F82": "Sn4 1.90", "F78": "Sn21 1.90", "F77": "Sn10 1.86", "F79": "Sn20 1.90", "Sn21": "F113 1.88, F78 1.90, F114 1.92, F123 2.08, F112 2.10, F143 2.13", "Sn15": "F92 1.86, F93 1.88, F102 2.00, F124 2.01, F91 2.04", "Sn10": "F77 1.86, F70 1.88, F67 2.00, F68 2.01, F69 2.04", "Sn20": "F105 1.89, F79 1.90, F111 2.02, F75 2.03, F99 2.04, F110 2.04"}, "gap_eV": {"r²SCAN+rVV10": 3.42, "HSE06-D3(BJ)": 4.88}, "dipole_e_Å": 0.05, "positions_Å": "Sn10 7.72 16.62 15.20; Sn15 5.11 9.08 15.18; Sn20 5.14 15.41 11.73; Sn21 2.71 14.12 15.61; F77 7.22 15.30 16.40; F78 4.50 13.52 15.63; F79 5.30 15.49 13.62; F82 8.34 12.18 15.63"}, {"state": "SnF(NMe₂)₃", "formula": "SnC₆H₁₈N₃F", "bonded_neighbours_Å": {"Sn1": "F2 1.95, N21 2.01, N3 2.01, N12 2.01"}, "bader_charges_e": {"Sn1": 2.25, "F2": -0.75, "N3": -1.23, "N12": -1.24, "N21": -1.24}, "homo_lumo_gap_eV": {"r²SCAN+rVV10": 3.89, "HSE06-D3(BJ)": 4.92}, "positions_Å": "Sn1 10.08 9.30 10.03; F2 9.74 11.04 10.85; N3 8.45 8.15 10.31; C4 7.15 8.79 10.17; C5 8.47 7.15 11.36; H6 7.17 9.53 9.36; H7 6.82 9.30 11.08; H8 6.40 8.03 9.91; H9 9.47 6.72 11.45; H10 8.17 7.55 12.34; H11 7.78 6.34 11.11; N12 10.43 9.58 8.08; C13 9.37 9.30 7.13; C14 11.23 10.74 7.70; H15 8.78 8.45 7.46; H16 9.80 9.05 6.15; H17 8.69 10.16 6.97; H18 12.02 10.92 8.43; H19 11.70 10.56 6.73; H20 10.63 11.66 7.61; N21 11.68 8.49 10.94; C22 11.80 8.67 12.37; C23 12.96 8.53 10.26; H24 12.27 9.63 12.65; H25 12.42 7.87 12.80; H26 10.82 8.63 12.85; H27 13.52 9.46 10.45; H28 12.83 8.42 9.18; H29 13.59 7.70 10.60"}, {"state": "SnF₄", "formula": "SnF₄", "bonded_neighbours_Å": {"Sn1": "F5 1.88, F4 1.88, F2 1.88, F3 1.88"}, "bader_charges_e": {"Sn1": 2.72, "F5": -0.68}}, {"state": "Ga(NMe₂)₃", "formula": "GaC₆H₁₈N₃", "bonded_neighbours_Å": {"Ga1": "N11 1.81, N20 1.81, N2 1.81"}, "bader_charges_e": {"Ga1": 1.65, "N20": -1.27}}, {"state": "GaF(NMe₂)₂", "formula": "GaC₄H₁₂N₂F", "bonded_neighbours_Å": {"Ga1": "F2 1.76, N3 1.79, N12 1.79"}, "bader_charges_e": {"Ga1": 1.75, "F2": -0.75, "N12": -1.28}}]}, "run_times": ["r²SCAN+rVV10 relaxation in our DFT code, with the learned potential PET-MAD choosing the steps, 18 runs (145 to 174 atoms): 55 to 713 s each on 16 vCPUs (AMD EPYC, Intel Xeon).", "r²SCAN+rVV10 single point in our DFT code, with a search for lower electronic states, 18 runs (145 to 174 atoms): 74 to 391 s each on 16 vCPUs (AMD EPYC, AMD EPYC 9755, Intel Xeon).", "search for low forms with the learned potential PET-MAD and D3(BJ), 9 runs (145 to 174 atoms): 1,946 to 8,498 s each on 16 vCPUs (AMD EPYC, Intel Xeon).", "search for low forms with the learned potential PET-MAD and D3(BJ) (150 atoms): 3,029 s on 32 vCPUs (AMD EPYC).", "rev-vdW-DF2 single point in our DFT code, with a search for lower electronic states, 5 runs (145 to 174 atoms): 54 to 321 s each on 16 vCPUs (AMD EPYC, Intel Xeon).", "RPBE single point in our DFT code, with a search for lower electronic states, 5 runs (145 to 174 atoms): 41 to 150 s each on 16 vCPUs (AMD EPYC, Intel Xeon).", "HSE06-D3(BJ) single point in our DFT code, with a search for lower electronic states, 2 runs (145 to 150 atoms): 19 to 20 s each on one H200.", "ωB97M-V single point in our DFT code, with a search for lower electronic states, 2 runs (145 to 150 atoms): 34 to 40 s each on one H200.", "HSE06-D3(BJ) single point in our DFT code, with a search for lower electronic states, 2 runs (166 to 174 atoms): 21 to 23 s each on one H100.", "ωB97M-V single point in our DFT code, with a search for lower electronic states (174 atoms): 51 s on one H100.", "search for a molecule's low forms with the learned potential OrbMol-v2, 6 runs (2 to 29 atoms): 13 to 217 s each on 8 vCPUs (AMD EPYC, Intel Xeon).", "r²SCAN+rVV10 relaxation of a molecule in our DFT code, with the learned potential OrbMol-v2 choosing the steps, 6 runs (2 to 29 atoms): 12 to 41 s each on 16 vCPUs (AMD EPYC).", "r²SCAN+rVV10 single point of a molecule in our DFT code, with a search for lower electronic states, 3 runs (2 to 10 atoms): 32 to 39 s each on 8 vCPUs (AMD EPYC).", "rev-vdW-DF2 single point of a molecule in our DFT code, with a search for lower electronic states, 3 runs (2 to 10 atoms): 18 to 26 s each on 8 vCPUs (AMD EPYC).", "RPBE single point of a molecule in our DFT code, with a search for lower electronic states, 3 runs (2 to 10 atoms): 9 to 13 s each on 8 vCPUs (AMD EPYC).", "HSE06-D3(BJ) single point of a molecule in our DFT code, with a search for lower electronic states, 2 runs (2 to 10 atoms): 19 to 29 s each on 8 vCPUs (AMD EPYC).", "ωB97M-V single point of a molecule in our DFT code, with a search for lower electronic states, 2 runs (2 to 10 atoms): 66 to 83 s each on 8 vCPUs (AMD EPYC).", "r²SCAN+rVV10 single point of a molecule in our DFT code, with a search for lower electronic states, 3 runs (20 to 29 atoms): 36 to 80 s each on 16 vCPUs (AMD EPYC, Intel Xeon).", "rev-vdW-DF2 single point of a molecule in our DFT code, with a search for lower electronic states, 3 runs (20 to 29 atoms): 24 to 31 s each on 16 vCPUs (AMD EPYC).", "RPBE single point of a molecule in our DFT code, with a search for lower electronic states, 3 runs (20 to 29 atoms): 15 to 22 s each on 16 vCPUs (AMD EPYC).", "HSE06-D3(BJ) single point of a molecule in our DFT code, with a search for lower electronic states (29 atoms): 256 s on 16 vCPUs (Intel Xeon).", "ωB97M-V single point of a molecule in our DFT code, with a search for lower electronic states (29 atoms): 334 s on 16 vCPUs (Intel Xeon).", "HSE06-D3(BJ) single point of a molecule in our DFT code, with a search for lower electronic states, 3 runs (5 to 28 atoms): 10 to 15 s each on one H200.", "ωB97M-V single point of a molecule in our DFT code, with a search for lower electronic states, 3 runs (5 to 28 atoms): 13 to 29 s each on one H200.", "HSE06-D3(BJ) single point in our DFT code, with a search for lower electronic states (145 atoms): 587 s on 16 vCPUs (Intel Xeon 6975P-C).", "ωB97M-V single point in our DFT code, with a search for lower electronic states (145 atoms): 1,337 s on 16 vCPUs (AMD EPYC).", "r²SCAN+rVV10 single point of the bulk crystal in our DFT code, with a search for lower electronic states (5 atoms): 7 s on 16 vCPUs (AMD EPYC).", "rev-vdW-DF2 single point of the bulk crystal in our DFT code, with a search for lower electronic states (5 atoms): 5 s on 16 vCPUs (AMD EPYC).", "RPBE single point of the bulk crystal in our DFT code, with a search for lower electronic states (5 atoms): 6 s on 16 vCPUs (AMD EPYC).", "HSE06-D3(BJ) single point of the bulk crystal in our DFT code, with a search for lower electronic states (5 atoms): 16 s on one H200.", "ωB97M-V single point of the bulk crystal in our DFT code, with a search for lower electronic states (5 atoms): 18 s on one H100."]}